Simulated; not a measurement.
{"formula": "SrSnV2O8", "space_group": "C2/c", "property": "point defect", "of": {"defect": "Li on Sr's site"}, "method": {"name": "DD-RSH-CAM supercell at one k-point, with the atoms held where r²SCAN left them after a search in PBEsol, and corrected for its size", "program": "VASP 6.6.1, with our DFT code for the band gap and the permittivities, and pydefect 0.10.1 for the correction", "known_error": "Four deep acceptors' levels were 0.4 to 1.2 eV deeper than measured."}, "notes": ["Charges from +1 to −1 were calculated, in a supercell of 96 atoms whose images lie 10.3 Å apart. There, at one mean-value k-point, away from Γ, VASP relaxed nine defect structures with PBEsol, and then, with r²SCAN, the best at each charge that the defect held. A relaxation stops, often at its first step in the second functional, once it is predicted to gain under 4 meV more in the first or 8 meV in the second, and that gain is counted. One that runs out of steps may have up to 50 meV left. The size correction (after Kumagai and Oba) uses a static permittivity of 7.3 to 10.4 by axis.", "VASP then ran DD-RSH-CAM on four of the defect's structures and on the perfect cell, with the atoms held. Those are the states that were stable in r²SCAN or might become so, and the hybrid hasn't tested any other charge. The valence-band top is the perfect cell's highest level, moved by r²SCAN's step from its k-point to the true top, and the gap of 6.9 eV is DD-RSH-CAM's by our DFT code. These values leave out spin–orbit coupling, which hardly changes the ground state's gap. DD-RSH-CAM's share of exact exchange falls from 100% at short range to 29% at long range, which is the inverse of the crystal's electronic permittivity, and is half way between at 0.4 Å. Where a band edge is made of d levels whose shell isn't full, DD-RSH-CAM's gap can be far too wide: by 1 to 3 eV in the monoxides from MnO to NiO (Liu et al., 2020, J. Phys.: Condens. Matter 32, 015502). In our tests it is 0.7 eV too wide in TiO₂, whose shell is empty, and in LiCoO₂, whose cobalt has no moment, it is 6.5 eV where HSE06 gives 4.2.", "Each charge's spin was chosen at a k-point that splits degenerate levels, and in PBEsol unless another came close there, so a higher one may be the true one. Only the nearest neighbours are listed, so longer bonds may be left out.", "The remaining notes are on the crystal's structure and ground state.", "In our tests on thirteen oxides of pentavalent V, the gap in r²SCAN was from 13% narrower than the measured one to 30% wider, and more often wider."], "caution": "Some of these results are doubtful; see the notes after them.", "structure": {"cell": {"a": 16.718, "b": 5.669, "c": 8.583, "beta": 118.91}, "sites": [["Sr", "4e", 0, 0.6724, 0.25], ["Sn", "4c", 0.25, 0.25, 0], ["V", "8f", 0.1404, 0.2327, 0.2611], ["O", "8f", 0.0396, 0.2804, 0.087], ["O", "8f", 0.1375, 0.0408, 0.8557], ["O", "8f", 0.1589, 0.4722, 0.4033], ["O", "8f", 0.2254, 0.2254, 0.2083]], "relaxed_in": "r²SCAN", "starting_structure": "a guess, made by putting other elements into another crystal's structure, and relaxing or resizing it with learned potentials"}, "values": {"host_band_gap_eV": 6.89, "stable_charges": null, "transition_levels": [{"charges": "+1/0", "above_valence_band_eV": null, "below_conduction_band_eV": null}, {"charges": "0/-1", "above_valence_band_eV": 2.43, "below_conduction_band_eV": 4.46}]}, "ground_state": {"method": "r²SCAN", "program": "our DFT code", "energy_above_hull_meV_per_atom": 0, "magnetic_order": "none"}, "notes_on_the_results": {"notes": ["The study in r²SCAN has these doubts. At a charge of +1, but for the move of the valence-band top to HSE06's, holes are bound hardly more deeply than in the perfect crystal, if at all, and may lie on the host. So that charge isn't counted. By this method a hole also traps itself in the perfect crystal, by 0.51 eV, so no more than the rest of its depth binds it to the defect. Whether a charge more positive than 0 is stable isn't known, since that turns on an energy that this method can't give. The hybrid ran only on its structures, so a level beside a charge of +1 isn't settled here either.", "As the Fermi level rises through the gap, the defect's charge seems to go from +1 to 0, then −1. (+1/0) isn't settled, and came out 2.00 eV above the valence-band top and 4.89 eV below the conduction-band bottom. (0/−1) lies 2.43 eV above the valence-band top and 4.46 eV below the conduction-band bottom.", "Counting from the valence-band top, the study from r²SCAN's energies, in HSE06's gap of 4.9 eV, has (+1/0) unsettled at 0.48 eV; (0/−1) at 1.23 eV. That puts (0/−1) 3.63 eV below HSE06's conduction-band bottom. That study's energy at a charge of 0 isn't plain r²SCAN's, whose self-interaction tends to spread a carrier. The trapped hole's energy is taken from its orbital, as calculated in the same structure without that carrier. Not all of that study's levels are settled.", "At a charge of −1, it has 3 O at 2.00 to 2.17 Å, where Sr had 8 O at 2.59 to 2.87 Å (of which 5 O are now 3.08 to 4.19 Å away), and lies 1.1 Å off the site. At a charge of 0, with one unpaired electron and 92% of the atoms' spin on two O and one V, it has 3 O at 1.99 to 2.16 Å, where Sr had 8 O at 2.59 to 2.87 Å (of which 5 O are now 3.17 to 4.33 Å away), and lies 1.3 Å off the site. At a charge of +1, with two unpaired electrons and 92% of the atoms' spin on four O and two V, it has 3 O at 2.00 to 2.11 Å, where Sr had 8 O at 2.59 to 2.87 Å (of which 5 O are now 3.12 to 4.28 Å away), and lies 1.3 Å off the site.", "At a charge of +1, DD-RSH-CAM leaves a force of 3.1 eV/Å, net of any in the perfect cell, on an atom, so that state might gain up to some tenths of an eV by relaxing. With self-interaction taken out, the study in r²SCAN traps a hole 1.23 eV from the valence-band top, at a charge of 0. Methods can differ by half an eV or more on such a carrier, even on one structure."]}, "run_times": {"this_property": ["Our DFT code, r²SCAN DFPT permittivity and Born charges with their ground state (24 atoms, 24 k-points, further k-points of its own for the field's response): 20 s on 16 vCPUs (AMD EPYC).", "Our DFT code, RPA@r²SCAN dielectric matrix at one q-point with its ground state (24 atoms, 3 k-points, 1,485 empty bands, 150 eV screening cutoff): 46 s on 16 vCPUs (Intel Xeon).", "Our DFT code, DD-RSH-CAM single point (24 atoms, 16 k-points): 53 s on 16 vCPUs (AMD EPYC).", "Our DFT code, DD-RSH-CAM's screened stand-in single point with band energies (24 atoms, 16 k-points, bands at 2 k-points): 96 s on 16 vCPUs (Intel Xeon).", "Our DFT code, HSE06 single point with band energies (24 atoms, 16 k-points, bands at 2 k-points): 61 s on 16 vCPUs (Intel Xeon).", "Our DFT code, r²SCAN single point with band energies (24 atoms, 60 k-points, bands at 4 k-points): 9 s on 16 vCPUs (Intel Xeon).", "Our DFT code, r²SCAN DFPT Γ-point phonons, permittivity and Born charges with their ground state (24 atoms, 24 k-points, further k-points of its own for the field's response): 54 s on 16 vCPUs (Intel Xeon).", "pydefect, finite-size charge corrections, 21 runs: 2 to 6 s each on 4 vCPUs, summing to 68 s.", "Its runs, timed or not, include those on the perfect crystal, and the semilocal search for the defect's structures."]}}